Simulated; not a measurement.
{"formula": "C3HAg2N3O3", "space_group": "C2/c", "property": "electric field gradients and quadrupole couplings", "method": {"name": "r²SCAN+rVV10", "program": "dft", "known_error": "In our tests on 74 crystals, 83 quadrupole couplings of various elements lay typically 10% from the measured ones, and within 25% four times in five, though small ones can be far off."}, "notes": ["The gradients are for atoms at rest. Vzz is the tensor's principal value of largest size. A coupling is the size of eQVzz/h, for the isotope's tabulated quadrupole moment Q (Stone, IAEA, INDC(NDS)-0833, 2021). A site's number counts its element's sites in the structure's order.", "Our tests had no ²H, and no ¹⁴N in a molecule. Where water or a CH₃, NH₃ or NH₄ group turns, a measured coupling is an average, and can be far smaller.", "The remaining notes are on the crystal's structure and ground state.", "r²SCAN+rVV10 puts Cu's and Ag's filled d levels too high, so such a compound's gap is typically 0.6 to 1.1 eV too narrow, and can close."], "caution": "Some of these results are doubtful; see the notes after them.", "values": {"sites": {"Ag1": {"Vzz_1e21_V_per_m2": -23.6, "asymmetry": 0.2}, "Ag2": {"Vzz_1e21_V_per_m2": -7.71, "asymmetry": 0.38}, "Ag3": {"Vzz_1e21_V_per_m2": -16.3, "asymmetry": 0.71}, "C1": {"Vzz_1e21_V_per_m2": 2.66, "asymmetry": 0.46}, "C2": {"Vzz_1e21_V_per_m2": 2.61, "asymmetry": 0.47}, "C3": {"Vzz_1e21_V_per_m2": 2.74, "asymmetry": 0.32}, "O1": {"Vzz_1e21_V_per_m2": 11.5, "asymmetry": 0.92, "isotope": "17O", "quadrupole_coupling_size_MHz": 7.14, "highest_NQR_line_MHz": 1.91}, "O2": {"Vzz_1e21_V_per_m2": -11.6, "asymmetry": 0.93, "isotope": "17O", "quadrupole_coupling_size_MHz": 7.19, "highest_NQR_line_MHz": 1.92}, "O3": {"Vzz_1e21_V_per_m2": -12.5, "asymmetry": 0.77, "isotope": "17O", "quadrupole_coupling_size_MHz": 7.75, "highest_NQR_line_MHz": 2.13}, "N1": {"Vzz_1e21_V_per_m2": 4.92, "asymmetry": 0.31, "Vzz_axis": "at 31° to its shortest bond (to C)", "isotope": "14N", "quadrupole_coupling_size_MHz": 2.43, "highest_NQR_line_MHz": 2.01}, "N2": {"Vzz_1e21_V_per_m2": 5.13, "asymmetry": 0.21, "Vzz_axis": "at 30° to its shortest bond (to C)", "isotope": "14N", "quadrupole_coupling_size_MHz": 2.54, "highest_NQR_line_MHz": 2.04}, "N3": {"Vzz_1e21_V_per_m2": -6.29, "asymmetry": 0.53, "Vzz_axis": "at 87° to the line to its nearest atom, an H", "isotope": "14N", "quadrupole_coupling_size_MHz": 3.11, "highest_NQR_line_MHz": 2.74}, "H": {"Vzz_1e21_V_per_m2": 2.68, "asymmetry": 0.19, "isotope": "2H", "quadrupole_coupling_size_MHz": 0.185, "highest_NQR_line_MHz": 0.148}}}, "structure": {"cell": {"a": 12.666, "b": 12.972, "c": 6.404, "beta": 96.44}, "sites": [["Ag", "4a", 0, 0, 0], ["Ag", "4e", 0, 0.1807, 0.25], ["Ag", "8f", 0.0625, 0.4135, 0.5767], ["C", "8f", 0.1609, 0.1602, 0.6597], ["C", "8f", 0.1679, 0.3746, 0.1539], ["C", "8f", 0.2185, 0.0103, 0.2296], ["O", "8f", 0.083, 0.336, 0.0679], ["O", "8f", 0.0973, 0.2245, 0.5727], ["O", "8f", 0.199, 0.1043, 0.2126], ["N", "8f", 0.1423, 0.0581, 0.651], ["N", "8f", 0.1851, 0.4766, 0.1759], ["N", "8f", 0.246, 0.3078, 0.2323], ["H", "8f", 0.2318, 0.2296, 0.2235]], "relaxed_in": "r²SCAN+rVV10", "starting_structure": "a measured one from the Crystallography Open Database"}, "ground_state": {"method": "r²SCAN+rVV10", "program": "dft", "energy_above_hull_meV_per_atom": 67, "magnetic_order": "none"}, "notes_on_the_results": {"notes": ["By Löwdin's projections, N1's p orbital along the axis of Vzz holds 1.15 electrons, and the two across it 1.48 each on average; N2's p orbital along the axis of Vzz holds 1.14 electrons, and the two across it 1.47 each on average; N3's p orbital along the axis of Vzz holds 1.56 electrons, and the two across it 1.26 each on average. These counts move charge from anions to cations, so they compare only between sites with like neighbours, and to about 0.03 electron. In our tests such counts followed large changes of a gradient, but not always those of about 10%.", "Where the asymmetry is near 1, Vzz's sign and axis say little."]}, "run_times": {"this_property": ["r²SCAN+rVV10 single point with electric field gradients (48 atoms, 80 k-points): 20 s on 16 vCPUs (AMD EPYC).", "r²SCAN+rVV10 single point (48 atoms, 80 k-points): 41 s on 16 vCPUs (AMD EPYC).", "Together these used 16 vCPU-minutes."]}}